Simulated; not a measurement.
{"formula": "CsK2Cu2Cl7", "space_group": "I4/mmm", "property": "relaxed structure and formation energy", "method": {"name": "r²SCAN+rVV10", "program": "dft"}, "notes": ["A learned potential took the relaxation's first steps, and DFT finished it. No distortion of lower symmetry was looked for, except any that an order of spins or orbitals brings, so the crystal may be unstable against one.", "The hull is built from a list of measured and predicted phases of these elements, in the same method. Most of those were relaxed by a learned potential and then loosely by DFT, which in a few left the potential's cell as it was.", "In our tests the cohesive energies of 22 transition metals missed by 0.4 eV per atom on average, and a compound carries its elements' errors in proportion.", "The states at the Fermi level are averaged over about 0.1 eV.", "A label such as Cl1 counts that element's sites, in the structure's order.", "The formation energy is relative to bcc Cs, bcc K, fcc Cu and Cl₂ molecules.", "Our list of phases has no other structure of this formula, so none was compared.", "Without a U, r²SCAN+rVV10 can turn an insulating oxide or halide with moments into a metal.", "r²SCAN+rVV10 can give a metal moments that are too large, or that the real one lacks, and can choose the wrong order."], "structure": {"cell": {"a": 4.872, "c": 24.759}, "sites": [["Cs", "2a", 0, 0, 0], ["K", "4e", 0, 0, 0.1815], ["Cu", "4e", 0, 0, 0.4012], ["Cl", "2b", 0, 0, 0.5], ["Cl", "4e", 0, 0, 0.306], ["Cl", "8g", 0, 0.5, 0.0988]], "relaxed_in": "r²SCAN+rVV10", "before_relaxation": {"source": "a calculated one from the Alexandria database", "space_group": "I4/mmm", "cell": {"a": 4.956, "c": 25.246}, "sites": [["Cs", "2a", 0, 0, 0], ["K", "4e", 0, 0, 0.1817], ["Cu", "4e", 0, 0, 0.4016], ["Cl", "2b", 0, 0, 0.5], ["Cl", "4e", 0, 0, 0.307], ["Cl", "8g", 0, 0.5, 0.0983]]}}, "values": {"formation_energy_eV_per_atom": -1.568, "energy_above_hull_meV_per_atom": 23, "cohesive_energy_eV_per_atom": 3.24, "band_gap_eV": 0.0, "states_at_fermi_level_per_eV_per_atom": 0.2, "unenhanced_sommerfeld_coefficient_mJ_per_K2_per_mol_of_atoms": 0.48, "density_g_per_cm3": 3.31, "volume_Å3_per_atom": 24.48, "magnetic_order": "antiferromagnetic", "kind_of_order_is_decided_in_this_method": true, "net_moment_μB_per_formula_unit": 0.0, "dimensions_of_bonding": 3, "is_polar": false, "nearest_neighbours_Å": {"Cu–Cl": 2.36, "K–Cl": 3.08, "Cs–Cl": 3.44}, "neighbours": {"Cs": "12 Cl (4 at 3.44 and 8 at 3.45 Å) [CsCl₁₂ cuboctahedron]", "K": "9 Cl (1 at 3.08, 4 at 3.18 and 4 at 3.46 Å)", "Cu": "6 Cl (1 at 2.36, 4 at 2.44 and 1 at 2.45 Å) [CuCl₆ octahedron]", "Cl1": "2 Cu at 2.45 Å (180° apart) and 4 Cs at 3.44 Å", "Cl2": "1 Cu at 2.36 Å and 5 K (1 at 3.08 and 4 at 3.46 Å)", "Cl3": "2 Cu at 2.44 Å (180° apart), 2 K at 3.18 Å and 2 Cs at 3.45 Å"}, "lowest_mixture_of_other_formulas": [{"formula": "CsCuCl3", "space_group": "P6_122", "share_of_atoms": 0.417, "formation_energy_eV_per_atom": -1.479, "structure_is_from": "the Materials Project"}, {"formula": "KCuCl3", "space_group": "P2_1/c", "share_of_atoms": 0.417, "formation_energy_eV_per_atom": -1.425, "structure_is_from": "the Materials Project"}, {"formula": "KCl", "space_group": "Fm-3m", "share_of_atoms": 0.167, "formation_energy_eV_per_atom": -2.288, "structure_is_from": "the Materials Project"}], "energy_above_that_mixture_meV_per_atom": 23}, "notes_on_the_results": {"notes": ["Through its 6 Cl, Cu shares corners with 5 Cu (Cu–Cl–Cu 180°). That count leaves out Cs and K."], "on_the_method": {"known_error": "On compounds with a large volume per atom in our tests, it missed measured formation enthalpies by 0.06 eV per atom and volumes by 1.7% on average. Its competing phases and elements may have used any of our builds. Put on one zero, their energies agreed within 0.13 meV per atom in nine of ten, but about one magnetic run in fifty ended in another state."}}, "run_times": {"relaxation_and_ground_state": ["The learned potential PET-MAD, first guess at the structure, which DFT may not use (12 atoms): 12 s on 4 vCPUs (AMD EPYC).", "r²SCAN+rVV10 single point, 8 runs (12 atoms): from 9 s (100 k-points, light settings) to 29 s (100 k-points, spin-polarised, light settings) on 4 vCPUs (Intel Xeon), summing to 2.5 min.", "r²SCAN+rVV10 single point, 7 runs (24 atoms, spin-polarised): from 6 s (50 k-points, light settings) to 24 s (144 k-points) on 16 vCPUs, summing to 1.9 min.", "r²SCAN+rVV10 relaxation, 7 runs (spin-polarised): from 9 s (12 atoms, 128 k-points, 5 steps) to 55 s (24 atoms, 144 k-points, 4 steps) on 16 vCPUs, summing to 2.5 min.", "r²SCAN+rVV10 single point with band energies (24 atoms, 144 k-points, bands at 62 k-points, spin-polarised): 1.7 min on 16 vCPUs (Intel Xeon).", "Together these used 1.8 vCPU-hours."]}}